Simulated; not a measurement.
{"formula": "TiCo4Ir", "space_group": "F-43m", "property": "relaxed structure and formation energy", "method": {"name": "r²SCAN", "program": "dft", "known_error": "On magnetic metals in our tests, it missed measured formation enthalpies by 0.08 eV per atom and volumes by 2% on average. Its competing phases and elements may have used any of our builds. Put on one zero, their energies agreed within 0.13 meV per atom in nine of ten, but about one magnetic run in fifty ended in another state."}, "notes": ["A learned potential took the relaxation's first steps, and DFT finished it. No distortion of lower symmetry was looked for, except any that an order of spins or orbitals brings, so the crystal may be unstable against one.", "The values with spin–orbit coupling rest on a further run, with no atom moved and the spins started along c. All the others leave it out.", "The hull is built from a list of measured and predicted phases of these elements, in the same method. Most of those were relaxed by a learned potential and then loosely by DFT, which in a few left the potential's cell as it was.", "In our tests the cohesive energies of 22 transition metals missed by 0.4 eV per atom on average, and a compound carries its elements' errors in proportion.", "The states at the Fermi level are averaged over about 0.1 eV.", "The formation energy is relative to ω-Ti (lower in r²SCAN than its usual form), ferromagnetic fcc Co (lower in r²SCAN than its usual form) and fcc Ir.", "Our list of phases has no other structure of this formula, so none was compared.", "r²SCAN puts the magnetic metals Cr, Fe and Co too low in energy beside many of their compounds, so one that has been made can seem unstable, most of all where that element is among its competing phases. In our tests, the formation energies of CoSb, Co₂P, Zr₂Co, HfCo₂, FeGe, FeSi and Cr₃Si lay about 0.1 to 0.2 eV per atom above measured ones, but those of Pt's alloys with Cr or Fe (CrPt₃, FePt, FePt₃ and Fe₃Pt) lay about as far below.", "r²SCAN can give a metal moments that are too large, or that the real one lacks, and can choose the wrong order."], "values": {"formation_energy_eV_per_atom": -0.245, "energy_above_hull_meV_per_atom": 73, "cohesive_energy_eV_per_atom": 5.36, "band_gap_eV": 0.0, "states_at_fermi_level_per_eV_per_atom": 0.69, "unenhanced_sommerfeld_coefficient_mJ_per_K2_per_mol_of_atoms": 1.62, "density_g_per_cm3": 10.87, "volume_Å3_per_atom": 12.11, "magnetic_order": "ferrimagnetic", "kind_of_order_is_decided_in_this_method": true, "net_moment_μB_per_formula_unit": 6.94, "formation_energy_with_spin_orbit_eV_per_atom": -0.245, "band_gap_with_spin_orbit_eV": 0.0, "states_at_fermi_level_with_spin_orbit_per_eV_per_atom": 0.72, "dimensions_of_bonding": 3, "is_polar": false, "nearest_neighbours_Å": {"Co–Co": 2.34, "Co–Ir": 2.75, "Ti–Co": 2.75}, "neighbours": {"Ti": "12 Co at 2.75 Å and 4 Ir at 2.87 Å", "Co": "6 Co at 2.34 Å, 3 Ti at 2.75 Å and 3 Ir at 2.75 Å [icosahedron]", "Ir": "12 Co at 2.75 Å and 4 Ti at 2.87 Å"}, "lowest_mixture_of_other_formulas": [{"formula": "Co", "share_of_atoms": 0.667}, {"formula": "TiIr", "space_group": "Cmmm", "share_of_atoms": 0.333, "formation_energy_eV_per_atom": -0.957, "structure_is_from": "OQMD"}], "energy_above_that_mixture_meV_per_atom": 73}, "structure": {"cell": {"a": 6.624}, "sites": [["Ti", "4a", 0, 0, 0], ["Co", "16e", 0.6251, 0.6251, 0.6251], ["Ir", "4c", 0.25, 0.25, 0.25]], "relaxed_in": "r²SCAN", "before_relaxation": {"source": "a calculated one from the Alexandria database", "space_group": "F-43m", "cell": {"a": 6.656}, "sites": [["Ti", "4a", 0, 0, 0], ["Co", "16e", 0.6247, 0.6247, 0.6247], ["Ir", "4c", 0.25, 0.25, 0.25]]}}, "run_times": {"relaxation_and_ground_state": ["The learned potential PET-OMat, first guess at the structure, which DFT may not use (6 atoms): 18 s on 4 vCPUs (AMD EPYC).", "r²SCAN single point (6 atoms, 5×5×5 k-mesh, spin-polarised): 9 s on 4 vCPUs (AMD EPYC).", "r²SCAN relaxation (6 atoms, 8×8×8 k-mesh, spin-polarised, 5 steps): 17 s on 4 vCPUs (AMD EPYC).", "r²SCAN relaxation, 3 runs (spin-polarised): from 16 s (6 atoms, 8×8×8 k-mesh, 6 steps) to 26 s (12 atoms, 256 k-points, 7 steps) on 16 vCPUs (AMD EPYC), summing to 60 s.", "r²SCAN single point, 11 runs: from 4 s (6 atoms, 432 k-points, light settings) to 28 s (12 atoms, 216 k-points, spin-polarised, light settings) on 4 vCPUs (AMD EPYC), summing to 2.8 min.", "r²SCAN single point, 2 runs (12 atoms, spin-polarised): 20 s (784 k-points) and 24 s (640 k-points) on 16 vCPUs (AMD EPYC).", "r²SCAN single point with band energies (6 atoms, 11×11×11 k-mesh, bands at 108 k-points, spin-polarised): 18 s on 4 vCPUs (AMD EPYC).", "r²SCAN single point with density of states (6 atoms, 6×6×6 k-mesh, 12×12×12 k-mesh for the density of states, spin-polarised): 11 s on 4 vCPUs (AMD EPYC).", "r²SCAN+SOC single point with density of states (6 atoms, 6×6×6 k-mesh, 12×12×12 k-mesh for the density of states): 17 s on 16 vCPUs (AMD EPYC).", "Together these used 48 vCPU-minutes."]}}